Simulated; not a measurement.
{"material": "amorphous SiO₂/largely crystalline HfO₂ with an oxide layer of 75% Sr and 25% Ti", "family": "dipole layers between amorphous silica and largely crystalline hafnia", "design": {"dopant": "Ti", "codopant": "Sr", "share": 75}, "added_cations_1e14_per_cm2": {"Sr": 5.44, "Ti": 1.81}, "method": "Learned potentials made this structure. NEP89 quenched the two films, and PET-MAD relaxed them, and then, with every mass set to 25 u, melted the middle of the stack at 5000 K, held it at 3200 K for 4.5 ps, cooled it to 1400 K in 9 ps and then to 100 K, and relaxed it. r²SCAN at 500 eV (PAW, Γ point, dipole correction) then relaxed it for up to 12 steps, towards 0.12 eV/Å. Atoms tagged 0 stayed where the potentials put them, and those tagged 2 moved as one body. The undoped stacks' and crystalline oxides' values were calculated beforehand in the DFT code, with the same PAW files. A threshold shift is the vacuum step of a blank, which is the same stack with a layer of HfO₂, less this stack's.", "check_against_measurements": "This method missed its check: for six elements, differences between mean shifts were 0.32 V off, where 0.25 was allowed and predicting no change gives 0.44. That supports a large change's direction, and not its size. The other quantities are unchecked. Measured with Sr alone, in other stacks: the most negative of five caps of unknown dose (Kirsch et al., Applied Physics Letters, 2008), whose shifts were 0.25 to 0.6 V in size (Sivasubramani et al., VLSI Symposium 2007). Measured with Ti alone, in other stacks: about +0.25 V for 1 nm of its oxide (Maeng et al., Applied Physics Letters 96, 082905, 2010).", "limits": "There is no silicon channel, gate metal or fixed charge, and the layer was put at the interface by hand. The potentials have no explicit long-range electrostatics. PET-MAD's energies favour large dipoles more than r²SCAN's do, so it probably exaggerates differences between layers. The slab's free faces can set its gap. The melt's height is fixed by an assumed volume for each oxide, which the added thickness mostly repeats.", "note": "This is one small glass. Its step scatters from glass to glass by 0.6 to 1.2 V, depending on the layer, so only the mean of many is a prediction. A state's shares are as the DFT code divides it among the atoms, and another division would give other shares.", "zero_of_the_shifts": "The blank only adds HfO₂ to HfO₂, which should shift nothing, yet its vacuum step lies 0.26 ± 0.05 V from that of the stack with no layer, for an unknown cause. So the zero of these shifts is unsure by about that much, and those from the blank were mostly more negative than the measured ones.", "threshold_shift_of_all_cells_V": {"mean": -0.927, "standard_error": 0.08, "cells": 128, "mean_from_the_stack_with_no_layer": -0.662}, "r2SCAN": {"vacuum_step_hafnia_less_silica_eV": 0.382, "slab_gap_eV": 3.189, "highest_filled_state_shares": {"Si": 0.0, "O": 0.95, "Hf": 0.05, "Ti": 0.0, "Sr": 0.0}, "lowest_empty_state_shares": {"Si": 0.0, "O": 0.2, "Hf": 0.02, "Ti": 0.77, "Sr": 0.01}, "threshold_shift_V": -1.754, "largest_force_left_eV_per_angstrom": 0.119, "dopants": {"Sr": {"effective_coordination_number": 5.61, "oxygen_bond_angstrom": 2.539, "share_of_its_oxygens_on_Si": 0.47, "share_of_its_oxygens_on_Hf": 0.57}, "Ti": {"effective_coordination_number": 4.53, "oxygen_bond_angstrom": 1.882, "share_of_its_oxygens_on_Si": 0.22, "share_of_its_oxygens_on_Hf": 0.67}}, "Si_O_Si_bridges": 42, "oxygens_on_one_Si": 12, "O_O_bonds": 0}, "structure_from_the_learned_potentials": {"cell_angstrom": [10.5, 10.5, 29.0], "elements": "Si Si Si O Si O Si O O O O Si Si Si Si O O Si O Si Si O O Si O Si O O Si O O Si O Si O Si Si O Si Si Si O O O O O O O O Si O O O O Si O O O O O O O O O O O O O O O O O O Hf Hf O O O O O O O O O Hf O O O O O O O O Hf O O O Hf O Hf O O Hf O Hf Hf Hf O O O Hf O O Hf Hf O O Hf O O Hf Hf O O O Hf Hf O O Hf Hf O Hf O O O O Hf Hf O O Hf O O O O Ti Sr Sr Sr O O Ti O Sr O O Sr Sr O O O", "tags": "101111000111011101011101101001101000010001110000010101001001000001010111211112112111222122212111221211221122222222112222112121111211212112121221111111111111111111", "positions_angstrom": [[2.3, 4.806, 10.865], [4.583, 10.281, 6.176], [5.916, 5.804, 11.119], [4.153, 2.242, 14.126], [8.362, 9.846, 16.561], [8.511, 4.038, 10.079], [7.96, 3.932, 8.561], [3.571, 0.845, 5.418], [2.392, 4.998, 7.68], [5.424, 6.489, 16.209], [5.723, 6.736, 9.776], [8.844, 6.718, 12.001], [2.43, 1.911, 5.935], [5.369, 1.5, 13.292], [4.795, 2.984, 10.556], [2.953, 0.479, 9.778], [4.439, 0.126, 7.778], [3.567, 5.87, 13.364], [9.932, 1.533, 7.434], [9.788, 4.039, 11.075], [9.677, 1.054, 11.306], [4.764, 6.141, 12.226], [4.771, 2.489, 8.956], [1.652, 10.18, 10.437], [3.264, 3.477, 10.888], [3.667, 1.329, 8.58], [2.938, 5.956, 9.905], [2.744, 3.464, 5.506], [8.448, 7.494, 6.732], [9.067, 7.412, 13.387], [5.113, 10.426, 13.493], [3.612, 7.319, 6.463], [2.321, 5.285, 12.426], [7.721, 10.218, 5.994], [0.664, 5.128, 5.814], [2.115, 6.365, 8.511], [6.062, 6.389, 8.201], [0.84, 4.179, 10.524], [2.249, 4.91, 6.055], [8.604, 1.15, 8.288], [9.87, 1.815, 5.83], [5.133, 1.842, 11.642], [0.632, 9.28, 9.484], [9.356, 7.613, 10.709], [9.361, 3.34, 5.493], [0.924, 1.578, 5.365], [7.606, 2.42, 8.103], [9.434, 7.773, 8.01], [8.337, 8.736, 5.692], [10.25, 7.898, 9.385], [4.711, 6.505, 7.341], [5.797, 4.242, 10.73], [7.852, 10.403, 7.607], [9.242, 10.487, 12.342], [9.651, 4.77, 6.236], [9.295, 4.494, 7.809], [0.705, 6.609, 9.215], [6.132, 10.405, 5.649], [3.072, 6.178, 5.406], [9.631, 5.288, 12.057], [4.128, 8.732, 5.876], [7.008, 7.414, 7.426], [8.808, 6.131, 5.902], [6.715, 4.896, 8.191], [2.352, 7.602, 7.472], [7.593, 0.762, 16.356], [8.712, 0.802, 5.251], [2.168, 9.259, 11.623], [2.51, 1.845, 7.562], [8.926, 0.978, 9.849], [9.709, 2.63, 11.868], [3.73, 4.905, 14.639], [8.59, 1.73, 23.676], [3.04, 7.255, 19.702], [8.53, 10.336, 19.717], [7.236, 8.699, 16.733], [3.718, 1.633, 16.971], [8.559, 3.481, 21.721], [9.485, 3.523, 17.916], [7.256, 1.301, 19.267], [0.905, 8.716, 23.749], [4.648, 8.478, 20.062], [5.871, 2.809, 16.395], [9.52, 5.159, 19.978], [4.714, 5.219, 22.206], [8.593, 8.723, 23.685], [8.557, 10.47, 21.729], [3.911, 7.299, 17.912], [5.834, 3.472, 21.909], [3.344, 1.723, 23.688], [8.562, 6.981, 21.72], [1.221, 0.238, 17.185], [0.589, 6.975, 21.92], [0.56, 4.779, 18.267], [1.592, 5.504, 16.738], [4.485, 5.413, 20.116], [3.345, 8.714, 23.676], [7.303, 6.972, 23.302], [1.674, 3.145, 18.75], [9.969, 5.227, 22.207], [9.733, 2.076, 15.234], [9.302, 10.002, 17.912], [7.298, 3.476, 23.302], [3.31, 6.952, 21.728], [8.672, 7.049, 19.513], [3.417, 3.899, 19.429], [9.97, 8.722, 22.219], [3.304, 10.476, 21.731], [3.305, 3.463, 21.722], [3.343, 5.21, 23.682], [9.97, 1.724, 22.214], [0.903, 1.725, 23.744], [0.9, 5.224, 23.74], [7.301, 10.474, 23.31], [5.79, 8.23, 18.241], [6.646, 3.658, 18.772], [0.582, 3.474, 21.923], [2.054, 10.47, 23.319], [6.154, 8.72, 23.733], [0.583, 10.472, 21.936], [8.448, 3.184, 19.523], [6.179, 4.883, 17.185], [6.148, 5.223, 23.731], [1.94, 2.944, 15.538], [8.59, 5.231, 23.672], [7.779, 2.538, 15.385], [5.599, 1.572, 18.1], [4.352, 2.035, 19.673], [1.532, 0.542, 14.472], [2.053, 6.966, 23.312], [0.612, 8.75, 17.433], [1.766, 8.679, 19.066], [4.713, 1.724, 22.212], [9.783, 8.694, 20.16], [6.151, 1.729, 23.735], [9.734, 1.594, 20.111], [7.302, 8.7, 19.546], [4.721, 8.718, 22.209], [3.243, 6.458, 16.17], [5.829, 10.473, 21.925], [9.947, 7.009, 17.908], [2.054, 3.47, 23.31], [5.835, 6.968, 21.911], [1.942, 5.529, 19.573], [9.578, 9.191, 15.672], [5.206, 10.123, 17.778], [3.758, 3.036, 15.892], [0.277, 9.133, 13.519], [2.082, 0.684, 19.48], [3.637, 10.049, 15.678], [7.672, 4.522, 15.844], [0.813, 0.961, 11.0], [0.836, 1.466, 15.843], [4.066, 4.36, 17.409], [4.38, 8.747, 12.07], [2.007, 8.171, 16.146], [6.798, 2.124, 13.72], [8.378, 6.852, 15.645], [1.894, 2.449, 13.03], [7.092, 6.399, 18.353], [3.341, 7.322, 14.026], [7.273, 6.32, 11.774]]}, "structure_after_r2SCAN": {"cell_angstrom": [10.5, 10.5, 29.0], "elements": "Si Si Si O Si O Si O O O O Si Si Si Si O O Si O Si Si O O Si O Si O O Si O O Si O Si O Si Si O Si Si Si O O O O O O O O Si O O O O Si O O O O O O O O O O O O O O O O O O Hf Hf O O O O O O O O O Hf O O O O O O O O Hf O O O Hf O Hf O O Hf O Hf Hf Hf O O O Hf O O Hf Hf O O Hf O O Hf Hf O O O Hf Hf O O Hf Hf O Hf O O O O Hf Hf O O Hf O O O O Ti Sr Sr Sr O O Ti O Sr O O Sr Sr O O O", "tags": "101111000111011101011101101001101000010001110000010101001001000001010111211112112111222122212111221211221122222222112222112121111211212112121221111111111111111111", "positions_angstrom": [[2.268, 4.861, 10.812], [4.583, 10.281, 6.176], [5.89, 5.874, 11.128], [4.002, 2.511, 14.043], [8.165, 10.288, 16.351], [8.487, 4.056, 10.076], [7.96, 3.932, 8.561], [3.571, 0.845, 5.418], [2.392, 4.998, 7.68], [5.221, 6.943, 15.996], [5.743, 6.764, 9.755], [8.839, 6.74, 12.0], [2.43, 1.911, 5.935], [5.249, 1.745, 13.301], [4.754, 3.041, 10.533], [2.951, 0.483, 9.761], [4.439, 0.126, 7.778], [3.474, 6.064, 13.269], [9.932, 1.533, 7.434], [9.761, 4.057, 11.072], [9.671, 1.053, 11.292], [4.728, 6.297, 12.194], [4.771, 2.489, 8.956], [1.653, 10.188, 10.428], [3.216, 3.533, 10.795], [3.667, 1.329, 8.58], [2.956, 6.001, 9.875], [2.744, 3.464, 5.506], [8.448, 7.494, 6.732], [9.089, 7.489, 13.346], [5.034, 10.687, 13.632], [3.612, 7.319, 6.463], [2.284, 5.368, 12.352], [7.721, 10.218, 5.994], [0.664, 5.128, 5.814], [2.115, 6.365, 8.511], [6.062, 6.389, 8.201], [0.808, 4.212, 10.5], [2.249, 4.91, 6.055], [8.604, 1.15, 8.288], [9.87, 1.815, 5.83], [5.025, 1.89, 11.62], [0.652, 9.259, 9.474], [9.338, 7.596, 10.678], [9.361, 3.34, 5.493], [0.924, 1.578, 5.365], [7.606, 2.42, 8.103], [9.434, 7.773, 8.01], [8.337, 8.736, 5.692], [10.254, 7.893, 9.384], [4.711, 6.505, 7.341], [5.735, 4.308, 10.749], [7.852, 10.403, 7.607], [9.256, 10.476, 12.316], [9.651, 4.77, 6.236], [9.295, 4.494, 7.809], [0.695, 6.59, 9.199], [6.132, 10.405, 5.649], [3.072, 6.178, 5.406], [9.608, 5.299, 12.06], [4.128, 8.732, 5.876], [7.008, 7.414, 7.426], [8.808, 6.131, 5.902], [6.715, 4.896, 8.191], [2.352, 7.602, 7.472], [7.423, 1.211, 16.161], [8.712, 0.802, 5.251], [2.196, 9.31, 11.627], [2.51, 1.845, 7.562], [8.9, 0.968, 9.84], [9.706, 2.634, 11.829], [3.65, 5.185, 14.586], [8.345, 2.253, 23.466], [2.841, 7.735, 19.49], [8.332, 10.844, 19.506], [7.027, 9.159, 16.539], [3.468, 2.109, 16.95], [8.314, 4.004, 21.511], [9.217, 4.03, 17.697], [7.055, 1.805, 19.09], [0.66, 9.239, 23.539], [4.425, 8.976, 19.849], [5.639, 3.236, 16.249], [9.291, 5.656, 19.77], [4.469, 5.741, 21.995], [8.348, 9.245, 23.475], [8.312, 10.992, 21.519], [3.684, 7.826, 17.671], [5.589, 3.994, 21.699], [3.099, 2.246, 23.478], [8.318, 7.503, 21.51], [1.035, 0.672, 17.003], [0.344, 7.498, 21.71], [0.316, 5.259, 18.065], [1.361, 5.907, 16.51], [4.241, 5.936, 19.88], [3.1, 9.236, 23.466], [7.058, 7.494, 23.092], [1.427, 3.637, 18.564], [9.725, 5.749, 21.997], [9.538, 2.532, 15.031], [9.105, 10.461, 17.701], [7.053, 3.999, 23.092], [3.066, 7.475, 21.518], [8.45, 7.548, 19.324], [3.149, 4.397, 19.279], [9.725, 9.244, 22.008], [3.059, 10.998, 21.521], [3.06, 3.986, 21.512], [3.098, 5.732, 23.472], [9.725, 2.247, 22.004], [0.658, 2.247, 23.534], [0.655, 5.747, 23.53], [7.056, 10.996, 23.1], [5.591, 8.727, 18.066], [6.397, 4.139, 18.606], [0.337, 3.997, 21.713], [1.81, 10.992, 23.109], [5.909, 9.242, 23.523], [0.338, 10.994, 21.726], [8.213, 3.686, 19.33], [5.934, 5.353, 17.008], [5.904, 5.745, 23.521], [1.766, 3.252, 15.305], [8.345, 5.753, 23.462], [7.609, 2.995, 15.263], [5.366, 2.079, 17.998], [4.123, 2.54, 19.564], [1.316, 0.828, 14.316], [1.808, 7.489, 23.102], [0.386, 9.195, 17.251], [1.562, 9.152, 18.847], [4.468, 2.246, 22.001], [9.572, 9.198, 19.94], [5.906, 2.252, 23.524], [9.522, 2.103, 19.89], [7.096, 9.206, 19.346], [4.476, 9.24, 21.999], [3.029, 6.859, 16.003], [5.584, 10.996, 21.715], [9.735, 7.467, 17.713], [1.809, 3.993, 23.1], [5.59, 7.491, 21.701], [1.7, 6.034, 19.358], [9.374, 9.604, 15.478], [5.051, 10.624, 17.623], [3.568, 3.439, 15.775], [0.358, 9.173, 13.561], [1.803, 1.185, 19.306], [3.417, 10.503, 15.691], [7.409, 4.976, 15.666], [0.793, 0.976, 10.924], [0.611, 1.838, 15.626], [3.83, 4.837, 17.242], [4.443, 8.975, 12.195], [1.744, 8.584, 15.906], [6.65, 2.487, 13.608], [8.156, 7.268, 15.546], [1.808, 2.6, 12.873], [6.88, 6.882, 18.15], [3.13, 7.527, 13.842], [7.264, 6.337, 11.78]]}, "run_times": ["melt and quench of 2 cells with the learned potential PET-MAD, 64 runs (162 atoms): 2,042 to 5,028 s each on 4 vCPUs (AMD EPYC, Intel Xeon).", "r²SCAN relaxation, 128 runs (162 atoms): 118 to 1,230 s each on 16 vCPUs (AMD EPYC, Intel Xeon).", "HSE06 single point, 4 runs (162 atoms): 370 to 527 s each on 16 vCPUs (AMD EPYC)."]}